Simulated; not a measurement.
{"formula": "K2TlMnI6", "space_group": "P1", "property": "band gap", "method": {"name": "HSE06, without phonons or spin–orbit coupling", "program": "dft", "known_error": "In our tests on 44 magnetic insulators of 3d metals, HSE06 missed the measured gap, mostly an edge of absorption, by 0.7 eV on average, and was usually too wide."}, "notes": ["The least direct gap is taken within one spin.", "Spin–orbit coupling, which is left out, may narrow or close this gap.", "In our tests on 202 insulators with thallium, it took 0.15 eV off the gap in the median, and up to 1.0.", "HSE06's band edges were sought on its k-mesh, at points where the ground state's bands lie at or near their edges, and where its own levels pointed to a narrower gap. So a place that symmetry doesn't fix is usually taken from those bands, and is only rough.", "HSE06 can hold up moments and open a false gap in a compound that is really a metal, as many with one d electron or a mixed valence are.", "HSE06 with spin–orbit coupling isn't set up here for magnets.", "Coordinates of k are in the reciprocal axes of the conventional cell.", "The remaining notes are on the crystal's structure and ground state.", "r²SCAN+U+rVV10 can choose the wrong magnetic order, or give one to a crystal that really has none."], "caution": "The crystal's structure or ground state is in some doubt; see the notes after the results.", "values": {"band_gap_eV": 0.13, "gap_type": "between opposite spins", "valence_top_at": "zone-boundary point k = (0, 0.5, 0)", "conduction_bottom_at": "zone-boundary point k = (0, 0, 0.5)", "least_direct_gap_eV": 0.41, "least_direct_gap_at": "near k = (0.01, 0.01, −0.09)", "band_gap_with_spin_orbit_eV": null, "sizes_of_the_largest_moments_within_atomic_spheres_μB": {"Mn": 4.52, "Tl": 0.18}}, "structure": {"cell": {"a": 8.363, "b": 8.368, "c": 13.925, "alpha": 89.23, "beta": 72.64, "gamma": 60.27}, "sites": [["K", "1a", 0, 0, 0], ["K", "1a", 0.0136, 0.4361, 0.5608], ["K", "1a", 0.4191, 0.6206, 0.2801], ["K", "1a", 0.5094, 0.2896, 0.761], ["Tl", "1a", 0.6912, 0.6067, 0.9065], ["Tl", "1a", 0.7299, 0.0243, 0.3797], ["Mn", "1a", 0.2109, 0.3084, 0.1421], ["Mn", "1a", 0.2132, 0.8198, 0.6378], ["I", "1a", 0.0009, 0.5724, 0.3213], ["I", "1a", 0.0431, 0.6772, 0.7991], ["I", "1a", 0.0827, 0.0644, 0.2411], ["I", "1a", 0.3423, 0.5466, 0.0295], ["I", "1a", 0.3685, 0.9585, 0.4728], ["I", "1a", 0.4128, 0.0515, 0.9595], ["I", "1a", 0.4498, 0.4406, 0.5105], ["I", "1a", 0.5256, 0.709, 0.7153], ["I", "1a", 0.5611, 0.1316, 0.1967], ["I", "1a", 0.8586, 0.4954, 0.0854], ["I", "1a", 0.8924, 0.9195, 0.5672], ["I", "1a", 0.9838, 0.1887, 0.7711]], "relaxed_in": "r²SCAN+U+rVV10 (U = 1.7 eV on Mn)", "starting_structure": "a calculated one from the Alexandria database"}, "ground_state": {"method": "r²SCAN+U+rVV10", "program": "dft", "energy_above_hull_meV_per_atom": 70, "band_gap_eV": 0.0, "band_gap_with_spin_orbit_eV": 0.0, "magnetic_order": "ferromagnetic"}, "notes_on_the_results": {"notes": ["The valence top is in the minority spin, and the conduction bottom in the other.", "The remaining notes are on the crystal's structure and ground state.", "The crystal's relaxation began in space group R3 with 10 atoms in the primitive cell, and didn't keep that symmetry.", "The ground state's Fermi level lies about 0.6 eV below a gap of about 2.4 eV, with 2 holes between them for every 20 atoms.", "The crystal comes out as a metal with its U, which suits insulators: a U favours moments, and an order of charges or orbitals that would open a gap can be missed.", "Spin–orbit coupling takes the ground state's density of states at the Fermi level from 0.17 to 0.21 per eV per atom."]}, "run_times": {"this_property": ["HSE06 single point with band energies, 6 runs (20 atoms, 12 k-points, spin-polarised): from 3.1 min (bands at 7 k-points) to 5.4 min (bands at 15 k-points) on 32 vCPUs (Intel Xeon), summing to 27 min.", "PBEsol+U single point, 2 runs (20 atoms, 4 k-points, spin-polarised): 24 to 25 s each on 4 vCPUs (Intel Xeon).", "PBEsol+U search for the lowest filling of the orbitals (20 atoms, 4 k-points, spin-polarised, light settings): 75 s on 4 vCPUs (Intel Xeon).", "Together these used 14 vCPU-hours."]}}